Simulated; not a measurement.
{"formula": "V2Pd9In", "space_group": "P4/mmm", "property": "electric field gradients and quadrupole couplings", "method": {"name": "r²SCAN", "program": "our DFT code", "known_error": "In our tests on 74 crystals, none a known magnet or with a U, 83 quadrupole couplings lay typically 10% from the measured ones, but small ones can be far off, and in four salts with nearly degenerate d orbitals Fe's Mössbauer splittings were mostly 1.6 to 3 times too large."}, "notes": ["The gradients are for atoms at rest. Vzz is the tensor's principal value of largest size. A coupling is the size of eQVzz/h, for the isotope's tabulated quadrupole moment Q (Stone, IAEA, INDC(NDS)-0833, 2021). A site's number counts its element's sites in the structure's order.", "Spin–orbit coupling is left out, which can move the gradients at and beside In. In our tests it moved some heavy elements' by next to nothing, and Bi's in Bi₂Se₃ by over half.", "The gradients are those of the magnetic state, whose order, uneven filling of the orbitals or slight distortion can give a site a gradient or an asymmetry that the structure's symmetry forbids. Where it makes a site's atoms differ, the largest is given. An NQR line leaves out the hyperfine field of that order, which would split it.", "The remaining notes are on the crystal's structure and ground state.", "r²SCAN can give a metal moments that are too large, or that the real one lacks, and can choose the wrong order."], "caution": "Some of these results are doubtful; see the notes after them.", "structure": {"cell": {"a": 3.904, "c": 11.825}, "sites": [["V", "2g", 0, 0, 0.3326], ["Pd", "1c", 0.5, 0.5, 0], ["Pd", "2e", 0, 0.5, 0.5], ["Pd", "2h", 0.5, 0.5, 0.3381], ["Pd", "4i", 0, 0.5, 0.1769], ["In", "1a", 0, 0, 0]], "relaxed_in": "r²SCAN", "starting_structure": "a calculated one from the Alexandria database"}, "values": {"sites": {"V": {"Vzz_1e21_V_per_m2": -2.07, "asymmetry": 0.0, "isotope": "51V", "quadrupole_coupling_size_MHz": 2.61, "highest_NQR_line_MHz": 0.559}, "Pd1": {"Vzz_1e21_V_per_m2": -6.45, "asymmetry": 0.0, "isotope": "105Pd", "quadrupole_coupling_size_MHz": 103, "highest_NQR_line_MHz": 30.9}, "Pd2": {"Vzz_1e21_V_per_m2": -5.45, "asymmetry": 0.09, "isotope": "105Pd", "quadrupole_coupling_size_MHz": 87.0, "highest_NQR_line_MHz": 26.0}, "Pd3": {"Vzz_1e21_V_per_m2": -7.69, "asymmetry": 0.0, "isotope": "105Pd", "quadrupole_coupling_size_MHz": 123, "highest_NQR_line_MHz": 36.8}, "Pd4": {"Vzz_1e21_V_per_m2": -7.23, "asymmetry": 0.11, "isotope": "105Pd", "quadrupole_coupling_size_MHz": 115, "highest_NQR_line_MHz": 34.5}, "In": {"Vzz_1e21_V_per_m2": 2.21, "asymmetry": 0.0, "Vzz_axis": "along c", "isotope": "115In", "quadrupole_coupling_size_MHz": 41.2, "highest_NQR_line_MHz": 6.87}}}, "ground_state": {"method": "r²SCAN", "program": "our DFT code", "energy_above_hull_meV_per_atom": 2, "magnetic_order": "antiferromagnetic"}, "notes_on_the_results": {"notes": ["By Löwdin's projections, In's p orbital along the axis of Vzz holds 0.70 electrons, and the two across it 0.67 each on average. These counts move charge from anions to cations, so they compare only between sites with like neighbours, and to about 0.03 electron. In our tests an imbalance of under 0.2 electron followed the gradient poorly.", "The gradient at Pd1, Pd2, Pd3 and Pd4 is what is left of large parts that cancel. In our repeats of gradients over 0.3 × 10²¹ V/m² that passed our other checks, our DFT code's and VASP's sizes differed by over a quarter at 3 of 36 sites of Pd and 12 of 55 of Pt.", "At V, Pd1, Pd2, Pd3 and Pd4, a coarser mesh of k-points may change the gradient by up to a quarter, or by 0.04 × 10²¹ V/m² where it is small."]}, "run_times": {"this_property": ["Our DFT code, r²SCAN single point with electric field gradients, 2 runs (24 atoms, spin-polarised): 1.7 min (294 k-points) and 2.5 min (512 k-points) on 16 vCPUs (AMD EPYC).", "Our DFT code, r²SCAN single point (24 atoms, 294 k-points, spin-polarised): 1.9 min on 16 vCPUs (AMD EPYC).", "Together these used 98 vCPU-minutes."]}}